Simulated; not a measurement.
{"formula": "HgCdTeS", "space_group": "R3m", "property": "plasma frequency and Fermi velocity", "method": {"name": "r²SCAN+rVV10", "program": "The DFT code and BoltzTraP2 26.3.1", "known_error": "In our tests on 28 metals, its plasma frequencies missed the measured ones by 13% in the median and were mostly too high, most of all in the magnets Fe and FeSn, at 1.7 and 2.6 times the measured."}, "caution": "Some of these results are doubtful; see the notes after them.", "values": {"plasma_frequency_eV": null, "rms_fermi_velocity_1e5_m_per_s": null, "resistivity_times_mean_free_path_1e-16_ohm_m2": null}, "structure": {"cell": {"a": 4.377, "c": 21.51}, "sites": [["Hg", "3a", 0, 0, 0], ["Cd", "3a", 0, 0, 0.482], ["Te", "3a", 0, 0, 0.6137], ["S", "3a", 0, 0, 0.1185]], "relaxed_in": "r²SCAN+rVV10", "starting_structure": "a calculated one from the Alexandria database"}, "ground_state": {"method": "r²SCAN+rVV10", "program": "dft", "energy_above_hull_meV_per_atom": 85, "magnetic_order": "none"}, "notes_on_the_results": {"notes": ["The sums over the Fermi surface are at 300 K, without spin–orbit coupling. The plasma frequency is Drude's, unscreened. All electrons are taken to have one mean free path λ, which isn't calculated. Correlations that make electrons heavier are left out. The figures below failed a check, so they are only a guide, and aren't given as values.", "The plasma frequency is 0.25 eV in the ab plane and 0.14 along c, with a root mean square of 0.22. The root-mean-square velocity is 3.82 × 10⁵ m/s.", "The resistivity times λ is 3800 × 10⁻¹⁶ Ω m² in the ab plane and 15000 along c, with a harmonic mean of 5100. A product of over 999 isn't given as a value, since it is only rough, and the k-mesh's noise can make it far too low.", "With under 0.02 states per eV and atom at the Fermi level the sums are unsure, since the k-meshes may miss or misjudge such small pockets of carriers. The valence and conduction bands overlap by next to nothing, if at all, so the number of carriers depends strongly on the temperature.", "A plasma frequency under 0.2 eV may be mostly the k-mesh's noise.", "A check of the slopes at some points suggests that the interpolation makes the plasma frequency about 4% too high.", "The remaining notes are on the crystal's structure and ground state.", "The ground state's bands, in r²SCAN+rVV10, touch or overlap only slightly, and that functional can close a real gap."]}, "run_times": {"this_property": ["r²SCAN+rVV10 single point with band energies, 2 runs (4 atoms, 392 k-points): 15 s (bands at 88 k-points) and 15 s (bands at 169 k-points) on 4 vCPUs (AMD EPYC).", "r²SCAN+rVV10 single point with band energies, 11 runs (4 atoms, 392 k-points): from 6 s (bands at 320 k-points) to 37 s (bands at 3,818 k-points) on 16 vCPUs (AMD EPYC), summing to 3.4 min.", "BoltzTraP2, band interpolation and Boltzmann transport, 4 runs (4 atoms, 3 bands): from 3 s (88 irreducible k-points) to 11 s (1,248 irreducible k-points) on 4 vCPUs (AMD EPYC), summing to 23 s.", "BoltzTraP2, band interpolation and Boltzmann transport, 2 runs (4 atoms, 3 bands): 49 s (3,818 irreducible k-points) and 8.9 min (11,473 irreducible k-points) on 32 vCPUs (Intel Xeon).", "Together these used 6.1 vCPU-hours."]}}